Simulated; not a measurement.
{"formula": "MgMn2Au8", "space_group": "C2/m", "property": "Mössbauer parameters", "of": {"nucleus": "197Au"}, "method": {"name": "r²SCAN", "program": "dft", "known_error": "Those of linear gold(I) were 11 to 38% too small, and those of square-planar gold(III) up to 1.9 mm/s off, most of all where the measured one is near zero. These runs use the DFT code's usual PAW data, as the ground state did."}, "notes": ["The hyperfine field rests on the calculated magnetic order, leaves out its orbital and dipolar parts, which can be as large, and isn't given as a value. It has hardly been tested at this nucleus, and may be several times off.", "Spin–orbit coupling is left out, which can move the gradients at and beside Au. In our tests it moved some heavy elements' by next to nothing, and Bi's in Bi₂Se₃ by over half.", "The gradients are those of the magnetic state, whose order, uneven filling of the orbitals or slight distortion can give a site a gradient or an asymmetry that the structure's symmetry forbids.", "Where the asymmetry is near 1, the signs and Vzz's axis say little.", "The remaining notes are on the crystal's structure and ground state.", "r²SCAN can give a metal moments that are too large, or that the real one lacks, and can choose the wrong order."], "caution": "Some of these results are doubtful; see the notes after them.", "values": {"sites": {"Au1": {"isomer_shift_mm_per_s": null, "quadrupole_splitting_mm_per_s": 0.75, "Vzz_1e21_V_per_m2": 7.07, "asymmetry": 0.13, "Vzz_axis": "at 50° to its shortest bond (to Mn)", "contact_hyperfine_field_T": null}, "Au2": {"isomer_shift_mm_per_s": null, "quadrupole_splitting_mm_per_s": -0.23, "Vzz_1e21_V_per_m2": -1.86, "asymmetry": 0.95, "Vzz_axis": "along b", "contact_hyperfine_field_T": null}, "Au3": {"isomer_shift_mm_per_s": null, "quadrupole_splitting_mm_per_s": -1.29, "Vzz_1e21_V_per_m2": -10.9, "asymmetry": 0.85, "Vzz_axis": "at 81° to its shortest bond (to Mn)", "contact_hyperfine_field_T": null}, "Au4": {"isomer_shift_mm_per_s": null, "quadrupole_splitting_mm_per_s": -0.58, "Vzz_1e21_V_per_m2": -5.43, "asymmetry": 0.28, "Vzz_axis": "at 49° to its shortest bond (to Mn)", "contact_hyperfine_field_T": null}}}, "structure": {"cell": {"a": 14.651, "b": 4.089, "c": 6.555, "beta": 107.27}, "sites": [["Mg", "2a", 0, 0, 0], ["Mn", "4i", 0.2764, 0, 0.3563], ["Au", "4i", 0.0997, 0, 0.451], ["Au", "4i", 0.1804, 0, 0.9109], ["Au", "4i", 0.3591, 0, 0.8091], ["Au", "4i", 0.4558, 0, 0.272]], "relaxed_in": "r²SCAN", "starting_structure": "a calculated one from the Alexandria database"}, "ground_state": {"method": "r²SCAN", "program": "dft", "energy_above_hull_meV_per_atom": 20, "magnetic_order": "antiferromagnetic"}, "notes_on_the_results": {"notes": ["The parameters are for atoms at rest. Velocities are for the γ ray of 77.3 keV. The splitting has the sign of eQVzz, for the ground level's tabulated quadrupole moment Q of +547 mb (Stone, IAEA, INDC(NDS)-0833, 2021). A site's number counts its element's sites in the structure's order.", "At Au1 the isomer shift comes out as +1.62 mm/s.", "At Au1 the calculation gives a contact hyperfine field of size 31.7 T.", "At Au2 the isomer shift comes out as +1.13 mm/s.", "At Au2, a coarser mesh of k-points changes the quadrupole splitting by 0.02 mm/s.", "At Au2 the calculation gives a contact hyperfine field of size 15.8 T.", "At Au3 the isomer shift comes out as +1.63 mm/s.", "At Au3 the calculation gives a contact hyperfine field of size 37.2 T.", "At Au4 the isomer shift comes out as +0.94 mm/s.", "At Au4 the calculation gives a contact hyperfine field of size 17.4 T.", "By Löwdin's projections in the DFT code, Au1's d orbitals hold 9.75 electrons, and dxy + dx²−y² − (dxz + dyz)/2 − dz² is 0.00, with z along the axis of Vzz; Au3's d orbitals hold 9.76 electrons, and dxy + dx²−y² − (dxz + dyz)/2 − dz² is +0.01, with z along the axis of Vzz; Au4's d orbitals hold 9.78 electrons, and dxy + dx²−y² − (dxz + dyz)/2 − dz² is +0.01, with z along the axis of Vzz. These counts move charge from anions to cations, so they compare only between sites with like neighbours, and to about 0.03 electron. A positive imbalance makes Vzz more positive, but uneven p orbitals, which aren't counted, often outweigh it.", "The isomer shift is against a source in Pt, from the density at the nucleus by a straight line that is fitted to the measured shifts of 12 sites. It misses those by nearly a fifth of their range, so the shift isn't given as a value.", "The remaining notes are on the crystal's structure and ground state.", "Against the structure on which the magnetic orders were first compared, the lowest one's relaxation strains the crystal by up to 1.1% and shifts atoms by up to 0.05 Å."]}, "run_times": {"this_property": ["r²SCAN single point with electric field gradients (11 atoms, 1,152 k-points, spin-polarised): 4.7 min on 16 vCPUs (Intel Xeon).", "r²SCAN single point with electric field gradients on a coarser k-mesh as a check (11 atoms, 512 k-points, spin-polarised): 3.9 min on 16 vCPUs (Intel Xeon).", "r²SCAN single point (11 atoms, 576 k-points, spin-polarised): 2.3 min on 16 vCPUs (AMD EPYC).", "Together these used 2.9 vCPU-hours."]}}